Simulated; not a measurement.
{"formula": "Y2PdPt3Al2", "space_group": "P3m1", "property": "phonon-limited electrical resistivity", "method": {"name": "Harmonic phonons and their coupling to the electrons by linear response in r²SCAN, without spin–orbit coupling, and then the Boltzmann equation, whose result our own script scales to the converged plasma energy", "program": "dft", "known_error": "In our tests it gave 0.35 to 1.6 times the measured resistivities of 37 compounds, and typically 0.85 times."}, "notes": ["Pd and Pt are ordered here on sites with like surroundings, over which a real sample may mix them at random. The resistivity is the ordered model's. Scattering by disorder is left out, and can far outweigh the phonons', so the disordered alloy's may be many times higher.", "The mesh of phonons stands for a supercell 12 Å wide. The electrons' smearing of 0.4 eV, with which the phonons were calculated, can hide a weak charge-density wave. For the sums over the Fermi surface, the phonons and their coupling were interpolated onto a much denser mesh.", "The resistivity that is given without an axis is the inverse of the conductivity's mean over directions, the mean free path is a mean too, and the plasma energy a root mean square.", "The wire is a square one along the best of three directions at right angles, whose walls scatter every electron diffusely. Wires in other directions may differ: in our two tests on cubic metals, they gave up to 7% more in NiAl, and about twice as much in ReO₃.", "Spin–orbit coupling is left out, which may matter with Pt.", "In our tests on 20 superconductors, λ in r²SCAN was typically 1.5 times the value inferred from experiment."], "caution": "Some of these results are doubtful; see the notes after them.", "values": {"resistivity_300K_microohm_cm": 19, "resistivity_by_axis_300K_microohm_cm": {"a": 16, "c": 29}, "resistivity_rise_300K_percent_per_K": 0.36, "resistivity_77K_microohm_cm": 3.3, "resistivity_of_8nm_wire_along_best_of_three_axes_300K_microohm_cm": 29, "current_weighted_mean_free_path_300K_nm": 8.3, "drude_lifetime_300K_fs": 12, "electronic_thermal_conductivity_by_wiedemann_franz_300K_W_per_m_K": 38, "plasma_energy_eV": 4.6, "plasma_energy_by_axis_eV": {"a": 5.1, "c": 3.7}, "root_mean_square_fermi_speed_1e6_m_per_s": 0.56, "states_of_both_spins_at_fermi_level_per_eV_per_atom": 0.49, "electron_phonon_coupling_lambda": 0.35, "transport_electron_phonon_coupling": 0.36, "phonon_energy_below_which_half_of_the_transport_coupling_lies_meV": 14, "phonon_energy_below_which_half_of_the_resistivity_at_77K_lies_meV": 10}, "structure": {"cell": {"a": 4.319, "c": 9.242}, "sites": [["Y", "1a", 0, 0, 0], ["Y", "1b", "1/3", "2/3", 0.4973], ["Pd", "1a", 0, 0, 0.6671], ["Pt", "1a", 0, 0, 0.3325], ["Pt", "1b", "1/3", "2/3", 0.1688], ["Pt", "1b", "1/3", "2/3", 0.8254], ["Al", "1c", "2/3", "1/3", 0.2501], ["Al", "1c", "2/3", "1/3", 0.7565]], "relaxed_in": "r²SCAN", "starting_structure": "a calculated one from the Open Quantum Materials Database"}, "ground_state": {"method": "r²SCAN", "program": "dft", "energy_above_hull_meV_per_atom": 15, "magnetic_order": "none"}, "notes_on_the_results": {"notes": ["In μΩ cm, the resistivity is 1207 times the transport coupling, λ_tr, over the square of the plasma energy in eV, times 0.96 for how fully 300 K excites the phonons, and times 0.97 for the rest: the current favours the states that scatter least, and the bands change within kT of the Fermi level. The rise with temperature and the value at 77 K are by Ziman's formula, which at 77 K lay 10 to 80% above the full Boltzmann equation in our tests.", "The mean free path isn't scaled to the converged plasma energy, and its convergence with the mesh for the Fermi surface wasn't checked. With an eighth of the points on the mesh for the Fermi surface, the resistivity comes out within 1%, and the wire's differs by under 1%. The full mesh's density of states is within 3% of the converged one. The phonons' own mesh wasn't refined. The phonons were calculated directly at none of the wavevectors that would double the primitive cell, so an instability there could be missed."]}, "run_times": {"this_property": ["r²SCAN single point, 2 runs (8 atoms): 9 s (81 k-points) and 42 s (882 k-points) on 4 vCPUs (Intel Xeon).", "r²SCAN relaxation (8 atoms, 300 k-points, 3 steps): 11 s on 16 vCPUs (Intel Xeon).", "r²SCAN DFPT electron–phonon coupling with its ground state, Boltzmann resistivity and Eliashberg equations (8 atoms, 243 k-points, 9-point q-mesh, 4,608-point fine k- and q-mesh): 33 min on 60 vCPUs (Intel Xeon).", "Together these used 33 vCPU-hours."]}}